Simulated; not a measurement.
{"formula": "K2SrV4O12", "space_group": "P4/nbm", "property": "band gap under pressure", "method": {"name": "r²SCAN, from cells of slightly less and more volume with the shape and atoms relaxed, at 0 K", "program": "dft", "known_error": "In our tests of r²SCAN on nine mostly stiff crystals without moments, the gap's dE/d ln V was on average 1.0 eV from the measured one and its dE/dP 7 meV per GPa, though a soft crystal's error per GPa can be many times that."}, "notes": ["The remaining notes are on the crystal's structure and ground state.", "In a chromate or an alkali metal's vanadate, the gap in r²SCAN can be too wide, as four were by 15 to 23% in our tests."], "caution": "Some of these results are doubtful; see the notes after them.", "structure": {"origin_choice": 2, "cell": {"a": 10.898, "c": 5.343}, "sites": [["K", "4e", 0, 0, 0], ["Sr", "2a", 0.25, 0.25, 0], ["V", "8l", 0.5301, 0.25, 0.5], ["O", "8m", 0.1259, 0.8741, 0.3958], ["O", "16n", 0.0552, 0.2046, 0.2641]], "relaxed_in": "r²SCAN", "starting_structure": "a measured one from the Crystallography Open Database"}, "values": {"gap_slope_with_pressure_meV_per_GPa": null, "gap_slope_with_log_volume_eV": null, "least_direct_gap_slope_with_log_volume_eV": null, "hydrostatic_bulk_modulus_GPa": 43.3}, "ground_state": {"method": "r²SCAN", "program": "dft", "energy_above_hull_meV_per_atom": 0, "band_gap_eV": 3.4, "magnetic_order": "none"}, "notes_on_the_results": {"notes": ["With 2% less and more volume (steps of 0.02 in ln V), and the shape and atoms relaxed, the pressure changes by +0.91 and −0.82 GPa, which is a bulk modulus of 43.3 GPa. Each 1% of volume changes a by 0.29% and c by 0.43%.", "The r²SCAN gap changes by +9 meV when squeezed and by −27 meV when stretched. Those make no single slope. The squeezed side alone gives a dE/d ln V of −0.43 eV and the stretched side −1.37, and neither counts as a result.", "The least direct gap changes by +9 meV when squeezed and by −27 meV when stretched. Those make no single slope. The squeezed side alone gives a dE/d ln V of −0.43 eV and the stretched side −1.37, and neither counts as a result."]}, "run_times": {"this_property": ["r²SCAN relaxation in a fixed cell, 5 runs (38 atoms, 72 k-points): from 13 s (1 step) to 70 s (6 steps) on 16 vCPUs, summing to 2.5 min.", "r²SCAN single point with band energies, 3 runs (38 atoms, 24 k-points, bands at 11 k-points): 7 to 14 s each on 16 vCPUs, summing to 29 s.", "Together these used 48 vCPU-minutes."]}}